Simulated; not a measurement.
{"formula": "C20H26CoF8N4O10", "space_group": "P-1", "property": "effective masses", "method": {"name": "r²SCAN+rVV10 without spin–orbit coupling or phonons, as the bare bands' conductivity masses, averaged over each edge's carriers at 300 K", "program": "The DFT code and BoltzTraP2 26.3.1"}, "notes": ["A carrier's mass is the harmonic mean over directions.", "The distance to the next band is the least at one k-point, among the states within 0.1 eV of the edge.", "A density-of-states mass is that of one band with both spins which would hold as many carriers.", "The moments are held in their order, which a real crystal may have lost at 300 K. Another order, even of nearly the same energy, can halve or double a heavy mass.", "Values are capped at 50 mₑ. A heavier mass is only rough, and the interpolation's noise can make it far too light.", "Coordinates of k are in the reciprocal axes of the conventional cell.", "The remaining notes are on the crystal's structure and ground state.", "Without a U, the gap in r²SCAN+rVV10 of a compound with moments on an open d shell can be several times too narrow.", "r²SCAN+rVV10 can choose the wrong magnetic order, or give one to a crystal that really has none."], "caution": "Some of these results are doubtful; see the notes after them.", "values": {"electron_mass_mₑ": "over 50", "electron_masses_by_direction_mₑ": {"at 4° from c": "over 50", "at 2° from the normal to the ac plane": "over 50", "at 6° from a": "over 50"}, "electron_mass_within_layers_mₑ": "over 50", "electron_density_of_states_mass_mₑ": 14, "effective_density_of_conduction_states_at_300_K_per_cm3": 1.4e+21, "conduction_bottom_at": "zone-boundary point k = (0, 0.5, 0.5)", "distance_to_the_next_conduction_band_of_its_spin_eV": 0.91, "distance_to_the_conduction_bottom_of_the_other_spin_eV": 0.92, "hole_mass_mₑ": "over 50", "hole_masses_by_direction_mₑ": {"at 2° from c": 43, "at 23° from b": "over 50", "normal to the bc plane": "over 50"}, "hole_mass_within_layers_mₑ": "over 50", "hole_density_of_states_mass_mₑ": 12, "effective_density_of_valence_states_at_300_K_per_cm3": 1e+21, "valence_top_at": "zone-boundary point k = (0.5, 0, 0)", "distance_to_the_next_valence_band_of_its_spin_eV": 0.04, "distance_to_the_valence_top_of_the_other_spin_eV": 0.66}, "structure": {"cell": {"a": 8.881, "b": 9.209, "c": 9.534, "alpha": 68.44, "beta": 88.07, "gamma": 66.04}, "sites": [["N", "2i", 0.4098, 0.4463, 0.3224], ["N", "2i", 0.4574, 0.2902, 0.5635], ["H", "2i", 0.1915, 0.6638, 0.3215], ["H", "2i", 0.253, 0.4611, 0.6335], ["H", "2i", 0.267, 1.0259, 0.9658], ["H", "2i", 0.2651, 0.8861, 0.9051], ["H", "2i", 0.311, 0.5775, 0.0938], ["H", "2i", 0.3332, 0.8814, 0.2751], ["H", "2i", 0.3795, 0.7977, 0.5906], ["H", "2i", 0.3804, 0.0194, 0.7004], ["H", "2i", 0.4347, 0.1124, 0.167], ["H", "2i", 0.4239, 0.0605, 0.3633], ["H", "2i", 0.5037, 0.3887, 0.1384], ["H", "2i", 0.4985, 0.418, 0.8601], ["H", "2i", 0.4763, 0.1921, 0.7974], ["Co", "1a", 0, 0, 0], ["C", "2i", 0.0029, 0.9234, 0.5713], ["C", "2i", 0.0135, 0.4954, 0.9209], ["C", "2i", 0.0687, 0.9244, 0.719], ["C", "2i", 0.0786, 0.3092, 0.925], ["C", "2i", 0.2874, 0.5385, 0.3882], ["C", "2i", 0.3174, 0.4395, 0.5402], ["C", "2i", 0.4327, 0.5028, 0.1621], ["C", "2i", 0.4646, 0.8539, 0.2892], ["C", "2i", 0.488, 0.011, 0.2799], ["C", "2i", 0.4887, 0.7032, 0.5698], ["O", "2i", 0.0322, 0.743, 0.0733], ["O", "2i", 0.0401, 0.9938, 0.2177], ["O", "2i", 0.2226, 0.85, 0.7543], ["O", "2i", 0.2313, 0.2325, 0.9283], ["O", "2i", 0.2531, 0.9175, 0.9949], ["F", "2i", 0.1021, 0.7768, 0.5512], ["F", "2i", 0.1344, 0.4009, 0.1718], ["F", "2i", 0.1225, 0.5639, 0.8633], ["F", "2i", 0.1528, 0.0699, 0.4236]], "relaxed_in": "r²SCAN+rVV10", "starting_structure": "a measured one from the Crystallography Open Database"}, "ground_state": {"method": "r²SCAN+rVV10", "program": "dft", "energy_above_hull_meV_per_atom": 250, "magnetic_order": "ferromagnetic", "kind_of_order_is_decided_in_this_method": false}, "notes_on_the_results": {"notes": ["The conduction band comes within 0.02 eV of its bottom at Γ too.", "Electrons, whose edge lies at the zone-boundary point k = (0, 0.5, 0.5): 1400 mₑ at 4° from c, 7400 at 2° from the normal to the ac plane and 16000 at 6° from a, with a harmonic mean of 3300. Within the layers the mass runs from 1400 mₑ along c to 8100 at 23° from b, with a harmonic mean of 2400. Their band comes within 0.02 eV of that edge at Γ, where the gap counts as direct. Their density-of-states mass, that of one band with both spins which would hold as many carriers as all their valleys do, is 14.4 mₑ. At the edge's own wavevector, the next band of its spin lies 0.91 eV higher. Among the states within 0.1 eV of the edge, that vertical distance is no smaller. The other spin's edge lies about 0.92 eV higher.", "The valence band comes within 0.02 eV of its top at Γ too.", "Holes, whose edge lies at the zone-boundary point k = (0.5, 0, 0): 42.7 mₑ at 2° from c, 580 at 23° from b and 18000 normal to the bc plane, with a harmonic mean of 120. Within the layers the mass runs from 42.7 mₑ at 2° from c to 580 at 23° from b, with a harmonic mean of 80, or 46.1 with the heavier counted as 50. Their band comes within 0.02 eV of that edge at Γ, where the gap counts as direct. Their density-of-states mass, that of one band with both spins which would hold as many carriers as all their valleys do, is 12.0 mₑ. At the edge's own wavevector, the next band of its spin lies 0.06 eV lower. Among the states within 0.1 eV of the edge, that vertical distance falls to about 0.04 eV. The other spin's edge lies about 0.66 eV lower.", "HSE06 puts the valence top at Γ, so the holes' masses may differ from these.", "The gap of these bands, 1.89 eV, is well under HSE06's, 4.79, but HSE06 can overstate the gaps of such compounds, so either may be the nearer.", "The remaining notes are on the crystal's structure and ground state.", "The magnetic order is undecided, since the lowest states are too close to rank with confidence. The spins lie 8.9 Å or more apart and hardly couple, so they would be paramagnetic at all but the lowest temperatures."], "on_the_method": {"known_error": "We have no test on magnets or on bands as narrow as its electrons' and holes', whose masses depend strongly on the functional, and whose real carriers often hop as small polarons."}}, "run_times": {"this_property": ["r²SCAN+rVV10 single point with band energies, 5 runs (69 atoms, 64 k-points, spin-polarised): from 73 s (bands at 1 k-point) to 3.8 min (bands at 320 k-points) on 16 vCPUs (AMD EPYC), summing to 12 min.", "BoltzTraP2, band interpolation and Boltzmann transport (69 atoms, 3 bands, 51 irreducible k-points): 2 s on 4 vCPUs (AMD EPYC).", "Together these used 3.1 vCPU-hours."]}}